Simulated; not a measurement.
{"formula": "RhF3", "space_group": "Cmc2_1", "property": "band gap", "method": {"name": "HSE06, without phonons or spin–orbit coupling, but for the values that name the coupling", "program": "dft", "known_error": "In our tests on 13 compounds of Ru, Rh or Os without moments, to which it gave under 2.3 eV, HSE06's gap was always wider than the measured one, by 0.35 eV on average."}, "notes": ["If this gap lies between the filled and the empty d levels of Rh, excitations within that shell can absorb light far below it.", "HSE06's band edges were sought on its k-mesh, at points where the ground state's bands lie at or near their edges, and where its own levels pointed to a narrower gap. So a place that symmetry doesn't fix is usually taken from those bands, and is only rough.", "Coordinates of k are in the reciprocal axes of the conventional cell."], "values": {"band_gap_eV": 2.66, "gap_type": "indirect", "valence_top_at": "zone-boundary point k = (0, 1, 0)", "conduction_bottom_at": "Γ", "least_direct_gap_eV": 2.76, "least_direct_gap_at": "near k = (0, 0.43, 0.2)", "band_gap_with_spin_orbit_eV": 2.64}, "structure": {"cell": {"a": 7.596, "b": 10.523, "c": 5.308}, "sites": [["Rh", "8b", 0.245, 0.1247, 0], ["F", "4a", 0, 0.1569, 0.0909], ["F", "4a", 0, 0.4087, 0.4251], ["F", "8b", 0.2076, 0.0412, 0.6706], ["F", "8b", 0.2171, 0.2916, 0.8285]], "relaxed_in": "r²SCAN", "starting_structure": "a guess, made by putting other elements into another crystal's structure, and relaxing or resizing it with learned potentials"}, "ground_state": {"method": "r²SCAN", "program": "dft", "energy_above_hull_meV_per_atom": 91, "band_gap_eV": 0.96, "magnetic_order": "none"}, "notes_on_the_results": {"notes": ["The gap with spin–orbit coupling is HSE06's, less the 0.02 eV that the coupling takes from the gap in r²SCAN on this structure.", "The remaining notes are on the crystal's structure and ground state.", "The crystal lies 91 meV per atom above another structure of this formula, a measured one (COD 2310599) in space group R-3c."]}, "run_times": {"this_property": ["HSE06 single point with band energies (16 atoms, 105 k-points, bands at 9 k-points): 93 s on 16 vCPUs (Intel Xeon).", "r²SCAN+SOC single point with band energies (16 atoms, 72 k-points, with a search for the band edges over many further k-points): 36 s on 16 vCPUs (Intel Xeon).", "Together these used 34 vCPU-minutes.", "Of these, the runs added for a study of the band edges with spin–orbit coupling (methods run: r²SCAN+SOC) used 9.6 vCPU-minutes.", "A calculation may also rest on runs that weren't added for it."]}}